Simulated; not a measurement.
{"formula": "AlTaO4", "space_group": "C2/m", "property": "point defect", "of": {"defect": "interstitial H"}, "method": {"name": "HSE06 supercell at one k-point, with the atoms held where r²SCAN left them after a search in PBEsol, and corrected for its size", "program": "VASP 6.6.1, with our DFT code for the band gap and the permittivities, and pydefect 0.10.1 for the correction", "known_error": "Hydrogen's levels were 0.09 eV from measured ones on average in eight semiconductors, though in wide gaps it came out deep where a shallow state is also seen."}, "notes": ["Charges from +1 to −1 were calculated, in a supercell of 96 atoms whose images lie 9.9 Å apart. There, at one mean-value k-point, away from Γ, VASP relaxed ten defect structures with PBEsol, and then, with r²SCAN, the best at each charge that the defect held. A relaxation stops, often at its first step in the second functional, once it is predicted to gain under 4 meV more in the first or 8 meV in the second, and that gain is counted. One that runs out of steps may have up to 50 meV left. The size correction (after Kumagai and Oba) uses a static permittivity of 9.0 to 13.3 by axis.", "VASP then ran HSE06 on four of the defect's structures and on the perfect cell, with the atoms held. Those are the states that were stable in r²SCAN or might become so, and the hybrid hasn't tested any other charge. The valence-band top is the perfect cell's highest level, moved by r²SCAN's step from its k-point to the true top, and the gap of 5.7 eV is HSE06's by our DFT code. These values leave out spin–orbit coupling, which hardly changes the ground state's gap.", "Only its likeliest places were calculated, so a lower one may have been missed. Only the nearest neighbours are listed, so longer bonds may be left out.", "In such a compound of Ta, HSE06's gap may be too wide as well as too narrow, and the levels' depths err with it.", "The remaining notes are on the crystal's structure and ground state.", "A real form can lie above another if it is made at high pressure or temperature. DFT can also misrank two forms, as r²SCAN puts rutile above anatase, and hcp Co above bcc.", "In a wide-gap oxide of Ti, V, Nb, Ta, Mo or W, the gap in r²SCAN is typically 0 to 15% below the measured edge of absorption, by our tests."], "values": {"host_band_gap_eV": 5.74, "stable_charges": [1, -1], "transition_levels": [{"charges": "+1/-1", "above_valence_band_eV": 4.51, "below_conduction_band_eV": 1.23}]}, "structure": {"cell": {"a": 12.131, "b": 3.779, "c": 6.457, "beta": 107.69}, "sites": [["Al", "4i", 0.2009, 0, 0.3208], ["Ta", "4i", 0.1057, 0, 0.7334], ["O", "4i", 0.0576, 0, 0.3646], ["O", "4i", 0.1413, 0, 0.026], ["O", "4i", 0.2623, 0, 0.642], ["O", "4i", 0.3585, 0, 0.2974]], "relaxed_in": "r²SCAN", "starting_structure": "a measured one from the Crystallography Open Database"}, "ground_state": {"method": "r²SCAN", "program": "our DFT code", "energy_above_hull_meV_per_atom": 7, "magnetic_order": "none"}, "notes_on_the_results": {"notes": ["As the Fermi level rises through the gap, the defect's charge goes from +1 to −1. (+1/−1) lies 4.51 eV above the valence-band top and 1.23 eV below the conduction-band bottom. It takes more than one electron at once (negative U), and there the charge 0 lies 0.49 eV higher.", "Counting from the valence-band top, the study from r²SCAN's energies, in the same gap, has (+1/−1) at 4.38 eV.", "At a charge of +1, it has 1 O at 1.01 Å. At a charge of −1, it has 2 Ta at 2.00 to 2.11 Å and 2 O at 2.06 to 2.41 Å.", "The remaining notes are on the crystal's structure and ground state.", "The crystal lies 7 meV per atom above another structure of this formula, a measured one (COD 9004254) in space group Pbcn."]}, "run_times": {"this_property": ["Our DFT code, r²SCAN single point (12 atoms, 72 k-points): 5 s on 4 vCPUs (Intel Xeon Platinum 8375C).", "Our DFT code, HSE06 single point with band energies (12 atoms, 36 k-points, bands at 7 k-points): 35 s on 16 vCPUs (AMD EPYC).", "Our DFT code, r²SCAN single point with band energies (12 atoms, 128 k-points, bands at 4 k-points): 8 s on 4 vCPUs (AMD EPYC).", "Our DFT code, r²SCAN DFPT Γ-point phonons, permittivity and Born charges with their ground state (12 atoms, 72 k-points, further k-points of its own for the field's response): 15 s on 16 vCPUs (AMD EPYC).", "pydefect, finite-size charge corrections, 18 runs: 2 to 5 s each on 4 vCPUs (AMD EPYC), summing to 59 s.", "Its runs, timed or not, include those on the perfect crystal, and the semilocal search for the defect's structures."]}}